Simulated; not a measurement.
{"formula": "ZnSeO3·H2O", "space_group": "P2_1/c", "property": "Seebeck coefficient against doping and temperature", "of": {"carriers": "holes"}, "method": {"name": "Boltzmann equation at a constant relaxation time, on HSE06's bands with spin–orbit coupling, as our own script fitted them to its levels and r²SCAN's", "program": "The DFT code and BoltzTraP2 26.3.1", "known_error": "In our only tests with gaps over 1 eV in r²SCAN, on three oxides and TiCoSb, whose gaps reach 2.2 eV, it fell short of all 14 measured coefficients, typically by a third."}, "notes": ["BoltzTraP2 interpolated the bands from 371 k-points that symmetry leaves distinct, and misses further points near the edges by about 2 meV.", "Each mass is that of one parabolic band with as many holes and the same conductivity or Seebeck coefficient.", "The values without an axis are for grains of all orientations side by side. In so low a symmetry the axes are the conductivity's principal ones, which are found anew at each doping and temperature.", "While one sign of carrier conducts, the coefficient depends on how the relaxation time changes with energy, and not on its length. The second set of values has scattering in proportion to the density of states, which in doped crystals missed measurements by more, nearly always falling short, and sometimes had the wrong sign.", "Doping only moves the Fermi level in the static crystal's bands, which is crude at 10²¹ per cm³. Phonon drag and polarons are left out, and whether the crystal can be so doped or so heated isn't calculated.", "The remaining notes are on the crystal's structure and ground state.", "The gap in r²SCAN+rVV10 is typically 20 to 30% too narrow, by our tests."], "caution": "Some of these results are doubtful; see the notes after them.", "values": {"net_doping_per_cm3": [1e+18, 1e+19, 1e+20, 1e+21], "seebeck_coefficient_microvolt_per_K": {"300 K": [706, 508, 312, 128], "600 K": [773, 575, 377, 181], "900 K": [804, 606, 408, 209]}, "seebeck_coefficient_with_scattering_by_density_of_states_microvolt_per_K": {"300 K": [656, 458, 264, 100], "600 K": [746, 548, 351, 163], "900 K": [791, 593, 395, 201]}, "seebeck_coefficient_by_axis_microvolt_per_K": {"best conducting": {"300 K": [692, 494, 298, 122], "600 K": [764, 565, 367, 172], "900 K": [791, 592, 394, 194]}, "second": {"300 K": [712, 514, 317, 128], "600 K": [772, 574, 376, 178], "900 K": [801, 603, 404, 205]}, "third": {"300 K": [741, 542, 344, 145], "600 K": [798, 600, 402, 204], "900 K": [836, 638, 439, 242]}}, "conductivity_over_relaxation_time_1e18_per_ohm_m_s": {"300 K": [0.013, 0.13, 1.3, 11], "600 K": [0.01, 0.1, 1.0, 9.5], "900 K": [0.0086, 0.086, 0.86, 8.0]}, "conductivity_over_relaxation_time_by_axis_1e18_per_ohm_m_s": {"best conducting": {"300 K": [0.019, 0.19, 1.8, 15], "600 K": [0.014, 0.14, 1.4, 12], "900 K": [0.011, 0.11, 1.1, 10]}, "second": {"300 K": [0.014, 0.14, 1.4, 13], "600 K": [0.011, 0.11, 1.1, 10], "900 K": [0.0092, 0.092, 0.91, 8.6]}, "third": {"300 K": [0.0059, 0.059, 0.6, 6.4], "600 K": [0.0059, 0.059, 0.59, 5.8], "900 K": [0.0056, 0.056, 0.56, 5.5]}}, "fermi_level_below_the_valence_band_top_eV": {"300 K": [-0.15, -0.09, -0.03, 0.05], "600 K": [-0.36, -0.24, -0.12, 0.02], "900 K": [-0.58, -0.4, -0.22, -0.03]}, "conductivity_mass_in_electron_masses": {"300 K": [2.2, 2.2, 2.2, 2.5], "600 K": [2.7, 2.7, 2.8, 3.0], "900 K": [3.3, 3.3, 3.3, 3.5]}, "seebeck_mass_in_electron_masses": {"300 K": [5.2, 5.2, 5.2, 4.9], "600 K": [4.4, 4.4, 4.3, 4.1], "900 K": [3.7, 3.7, 3.7, 3.5]}, "highest_power_factor_over_relaxation_time_1e10_W_per_m_K2_s": {"300 K": 20, "600 K": 31, "900 K": 35}, "doping_at_that_power_factor_per_cm3": {"300 K": 6e+20, "600 K": 1e+21, "900 K": 1e+21}, "seebeck_coefficient_at_that_power_factor_microvolt_per_K": {"300 K": 166, "600 K": 184, "900 K": 209}, "gap_of_these_bands_eV": 5.89}, "structure": {"cell": {"a": 4.746, "b": 12.821, "c": 7.254, "beta": 128.81}, "sites": [["Zn", "4e", 0.197, 0.2318, 0.3811], ["H", "4e", 0.2701, 0.6088, 0.9535], ["H", "4e", 0.442, 0.627, 0.2183], ["Se", "4e", 0.3792, 0.598, 0.614], ["O", "4e", 0.0435, 0.6286, 0.6215], ["O", "4e", 0.2663, 0.1764, 0.6677], ["O", "4e", 0.2932, 0.6718, 0.3833], ["O", "4e", 0.4993, 0.1101, 0.3863]], "relaxed_in": "r²SCAN+rVV10", "starting_structure": "a calculated one from the Materials Project"}, "ground_state": {"method": "r²SCAN+rVV10", "program": "dft", "energy_above_hull_meV_per_atom": 4, "magnetic_order": "none"}, "notes_on_the_results": {"notes": ["The bands are r²SCAN's, corrected by a fit to HSE06's own levels at 49 k-points. Near the edges the fit misses a point that is left out of it by about 15 meV, on average.", "The bands have a gap of 5.89 eV, against a gap of 4.79 eV in r²SCAN with spin–orbit coupling.", "Within 0.3 eV of their top, the valence bands have maxima at the zone-boundary point k = (0.5, 0, 0) (one valley), at Γ (one valley, 0.04 eV lower) and at the zone-boundary point k = (0, 0.5, 0) (one valley, 0.06 eV lower). Here k is in the reciprocal axes of the conventional cell. Near the valence band's top the fit misses one of HSE06's own levels by 41 meV, so a valley there may be only the fit's, and the holes' masses and coefficients may be well off. Valleys with a barrier of under 15 meV between them count as one.", "The highest power factor is sought among the dopings of 10¹⁷ to 10²¹ per cm³ that give the coefficient the carriers' own sign, and leave the Fermi level within 0.5 eV of the gap. At 900 K it is still rising at one of those limits."]}, "run_times": {"this_property": ["r²SCAN single point (32 atoms, 30 k-points): 24 s on 4 vCPUs (AMD EPYC).", "r²SCAN single point (32 atoms, 112 k-points): 17 s on 16 vCPUs (AMD EPYC).", "r²SCAN single point with band energies, 3 runs (32 atoms, 30 k-points): from 11 s (bands at 27 k-points) to 16 s (bands at 99 k-points) on 16 vCPUs (AMD EPYC), summing to 41 s.", "r²SCAN+SOC single point with band energies, 8 runs (32 atoms, 30 k-points): from 23 s (bands at 7 k-points) to 63 s (bands at 66 k-points) on 16 vCPUs (AMD EPYC), summing to 5.8 min.", "Gaussian-process model of a hybrid's correction to the bands, 4 runs: 2 to 4 s each on 4 vCPUs, summing to 11 s.", "HSE06+SOC single point with band energies, 6 runs (32 atoms, 12 k-points, light settings): from 55 s (bands at 6 k-points) to 2.8 min (bands at 9 k-points) on 32 vCPUs, summing to 10 min.", "BoltzTraP2, band interpolation and Boltzmann transport (32 atoms, 19 bands, 371 irreducible k-points): 6 s on 4 vCPUs (AMD EPYC).", "BoltzTraP2, band interpolation and search for valleys (32 atoms, 19 bands, 371 irreducible k-points): 3 s on 4 vCPUs (AMD EPYC).", "Together these used 7.2 vCPU-hours."]}}